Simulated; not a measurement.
{"formula": "C4H9N3O6", "space_group": "P1", "property": "refractive index and optical absorption", "method": {"name": "r²SCAN+rVV10 by independent particles, moved to HSE06's gap, without excitons, local fields, phonons or spin–orbit coupling", "program": "dft", "known_error": "In our tests on three crystals of molecules or rare-gas atoms the refractive index was 6 to 9% too high, partly because their relaxed cells are denser than the measured ones."}, "notes": ["The nitrate ion also absorbs light near 4.1 eV, by an excitation within the ion, which a band gap leaves out (in water at 303 nm: Holliman et al., 2017, Sci. Rep. 7, 11105).", "The onsets rest on HSE06's gap, which is too narrow in such crystals, and leave out excitons, which lower a real edge and so take back much of that error, or reverse it. In our two tests, that gap lay 0.3 and 0.4 eV above the measured edge of absorption.", "Coordinates of k are in the reciprocal axes of the conventional cell.", "The remaining notes are on the crystal's structure and ground state.", "In a crystal of molecules, the gap in r²SCAN+rVV10 was typically 35 to 45% narrower than by G₀W₀ in our tests."], "values": {"refractive_index_at_long_wavelengths": 1.58, "electronic_permittivity": 2.48, "refractive_index_at_589_nm": 1.59, "refractive_index_at_589_nm_by_polarisation": {"at 46° from b": 1.54, "at 38° from a": 1.61, "at 41° from c": 1.62}, "birefringence_at_long_wavelengths": 0.08, "birefringence_at_589_nm": 0.083, "abbe_number": 53, "onset_of_direct_absorption_at_1_per_μm_eV": 5.92, "onset_above_band_gap_eV": 0.36, "onset_of_direct_absorption_at_10_per_μm_eV": 6.93, "direct_absorption_at_589_nm_per_μm": 0, "efficiency_of_an_ideal_solar_cell_0.5_μm_thick_by_direct_absorption_percent": 0.0}, "structure": {"cell": {"a": 5.327, "b": 8.003, "c": 10.055, "alpha": 98.39, "beta": 103.53, "gamma": 103.52}, "sites": [["C", "1a", 0, 0, 0], ["C", "1a", 0.0212, 0.7098, 0.0608], ["C", "1a", 0.1048, 0.9089, 0.113], ["C", "1a", 0.144, 0.6588, 0.9445], ["C", "1a", 0.5153, 0.5232, 0.6789], ["C", "1a", 0.5347, 0.2332, 0.5625], ["C", "1a", 0.6226, 0.4316, 0.5717], ["C", "1a", 0.6853, 0.1789, 0.6893], ["H", "1a", -0.0103, 0.4928, 0.1549], ["H", "1a", 0.0568, 0.6817, 0.2665], ["H", "1a", 0.0131, 0.9377, 0.1972], ["H", "1a", 0.1119, 0.1954, 0.9014], ["H", "1a", 0.1453, 0.222, 0.4587], ["H", "1a", 0.1676, 0.0344, 0.512], ["H", "1a", 0.1826, 0.2111, 0.6276], ["H", "1a", 0.302, 0.6322, 0.2071], ["H", "1a", 0.3228, 0.9594, 0.155], ["H", "1a", 0.3717, 0.1689, 0.0338], ["H", "1a", 0.3675, 0.5184, 0.8883], ["H", "1a", 0.3389, 0.7143, 0.7216], ["H", "1a", 0.4396, 0.7072, 0.567], ["H", "1a", 0.5545, 0.4619, 0.4692], ["H", "1a", 0.5809, 0.1659, 0.4721], ["H", "1a", 0.6473, 0.0262, 0.8262], ["H", "1a", 0.8422, 0.4767, 0.6065], ["H", "1a", 0.8031, 0.6634, 0.018], ["O", "1a", 0.0254, 0.8144, 0.426], ["O", "1a", 0.0711, 0.3413, 0.3279], ["O", "1a", 0.1095, 0.7213, 0.8404], ["O", "1a", 0.2857, 0.5477, 0.9696], ["O", "1a", 0.5102, 0.4623, 0.7865], ["O", "1a", 0.5358, 0.0691, 0.7407], ["O", "1a", 0.6452, 0.6551, 0.2851], ["O", "1a", 0.6523, 0.8503, 0.4623], ["O", "1a", 0.7326, 0.1094, 0.2819], ["O", "1a", 0.7466, 0.2868, 0.1373], ["O", "1a", 0.7551, 0.9494, 0.9351], ["O", "1a", 0.9317, 0.2353, 0.7304], ["N", "1a", 0.0988, 0.6238, 0.1786], ["N", "1a", 0.1739, 0.1347, 0.9802], ["N", "1a", 0.2394, 0.1708, 0.5398], ["N", "1a", 0.4204, 0.6563, 0.6517], ["N", "1a", 0.7704, 0.7742, 0.3918], ["N", "1a", 0.8478, 0.2447, 0.2487]], "relaxed_in": "r²SCAN+rVV10", "starting_structure": "a measured one from the Crystallography Open Database"}, "ground_state": {"method": "r²SCAN+rVV10", "program": "dft", "energy_above_hull_meV_per_atom": 282, "magnetic_order": "none"}, "notes_on_the_results": {"notes": ["Every transition is moved up by 1.49 eV, which makes the least direct gap 5.59 eV, as in HSE06. The band gap in HSE06 is 5.56 eV, and without phonons nothing is absorbed between the two.", "The transition across r²SCAN+rVV10's least direct gap, at the zone-boundary point k = (0, 0.5, −0.5), is forbidden or nearly so: its Kane energy 2|p|²/m is under 0.01 eV. The first transition at that point whose mean Kane energy is 1 eV or more lies 1.55 eV higher.", "Direct absorption that is under 1 per μm, but can still matter in a thick piece, begins at the least direct gap of 5.59 eV.", "Some polarisation reaches 1 per μm at 5.60 eV, and each has done so by 5.98 eV. But they don't all reach it at once until 6.43 eV.", "Up to 13 eV, the mean ε₂, smoothed by 0.1 eV, has 5 peaks, of which the lowest in energy and the most prominent are 0.21 at 6.4 eV, 5.0 at 7.2 eV, 1.5 at 8.1 eV and 1.4 at 10.2 eV.", "The remaining notes are on the crystal's structure and ground state.", "Its volume ends 5% smaller than in the measured structure from which it began. The calculation leaves out thermal and zero-point expansion."]}, "run_times": {"this_property": ["HSE06 single point with band energies (44 atoms, 18 k-points, bands at 8 k-points): 46 s on 16 vCPUs (AMD EPYC).", "r²SCAN+rVV10 single point with independent-particle optics (44 atoms, 56 k-points, 177 bands, k·p interpolation between the k-points): 44 s on 16 vCPUs (AMD EPYC).", "r²SCAN+rVV10 single point with independent-particle optics (44 atoms, 56 k-points, 1 k-point for the optics, 65 empty bands): 44 s on 16 vCPUs (AMD EPYC).", "Together these used 36 vCPU-minutes."]}}